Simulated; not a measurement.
{"formula": "KMo2O2Cl7", "space_group": "C2/c", "property": "effective masses", "method": {"name": "r²SCAN+U+rVV10 without spin–orbit coupling or phonons, as the bare bands' conductivity masses, averaged over each edge's carriers at 300 K", "program": "The DFT code and BoltzTraP2 26.3.1"}, "notes": ["A carrier's mass is the harmonic mean over directions.", "The distance to the next band is the least at one k-point, among the states within 0.1 eV of the edge.", "A density-of-states mass is that of one band with both spins which would hold as many carriers.", "The moments are held in their order, which a real crystal may have lost at 300 K. Another order, even of nearly the same energy, can halve or double a heavy mass.", "These masses can depend strongly on the U, and with the same U two codes differed by a quarter in one of our tests. Real carriers in such a crystal may hop as small polarons, which are left out.", "Coordinates of k are in the reciprocal axes of the conventional cell.", "The remaining notes are on the crystal's structure and ground state.", "r²SCAN+U+rVV10 can choose the wrong magnetic order, or give one to a crystal that really has none.", "A U can give moments to a compound with one d electron that really has none, as it does the metal SrVO₃, and VO₂, whose ions really pair."], "caution": "Some of these results are doubtful; see the notes after them.", "structure": {"cell": {"a": 10.948, "b": 11.439, "c": 10.179, "beta": 110.25}, "sites": [["K", "4e", 0, 0.0842, 0.25], ["Mo", "8f", 0.1167, 0.2592, 0.6621], ["O", "8f", 0.2422, 0.171, 0.2919], ["Cl", "4e", 0, 0.5908, 0.25], ["Cl", "8f", 0.0108, 0.322, 0.4334], ["Cl", "8f", 0.1352, 0.1632, 0.8793], ["Cl", "8f", 0.1621, 0.0791, 0.5815]], "relaxed_in": "r²SCAN+U+rVV10 (U = 2.7 eV on Mo)", "starting_structure": "a calculated one from the Materials Project"}, "values": {"electron_mass_mₑ": 14, "electron_masses_by_direction_mₑ": {"at 2° from c": 9.8, "along b": 15, "at 2° from the normal to the bc plane": 25}, "electron_density_of_states_mass_mₑ": 5.8, "effective_density_of_conduction_states_at_300_K_per_cm3": 3.5e+20, "conduction_bottom_at": "zone-boundary point k = (0, 1, 0)", "distance_to_the_next_conduction_band_of_its_spin_eV": 0.0, "distance_to_the_conduction_bottom_of_the_other_spin_eV": 0.25, "hole_mass_mₑ": 11, "hole_masses_by_direction_mₑ": {"at 7° from the normal to the ab plane": 6.7, "along b": 14, "at 7° from a": 23}, "hole_density_of_states_mass_mₑ": 7.5, "effective_density_of_valence_states_at_300_K_per_cm3": 5.1e+20, "valence_top_at": "near k = (0.48, 0, 0.31)", "distance_to_the_next_valence_band_of_its_spin_eV": 0.0, "distance_to_the_valence_top_of_the_other_spin_eV": 0.47}, "ground_state": {"method": "r²SCAN+U+rVV10", "program": "dft", "energy_above_hull_meV_per_atom": 7, "magnetic_order": "ferromagnetic", "kind_of_order_is_decided_in_this_method": false}, "notes_on_the_results": {"notes": ["The valence band comes within 0.02 eV of its top at the zone-boundary point k = (0, 1, 0) too.", "HSE06 puts the valence top at zone-boundary point k = (0, 1, 0), so the holes' masses may differ from these.", "HSE06 puts the conduction bottom in the other spin, so the electrons' masses may differ from these.", "The remaining notes are on the crystal's structure and ground state.", "The magnetic order is undecided, since the lowest states are too close to rank with confidence.", "The gap depends on the order: in r²SCAN+U+rVV10 and on the same k-points, another state, with opposed spins and no net moment, has a gap that is 0.10 eV wider.", "The gap in r²SCAN+U+rVV10 may be too narrow, but a U on Mo or W can also open a gap in a crystal that is really a metal."], "on_the_method": {"known_error": "We have no test on magnets or on bands as narrow as its electrons' and holes', whose masses depend strongly on the functional and the U, and whose real carriers often hop as small polarons."}}, "run_times": {"this_property": ["r²SCAN+U+rVV10 single point with band energies, 6 runs (24 atoms, 96 k-points, spin-polarised): from 28 s (bands at 1 k-point) to 1.9 min (bands at 320 k-points) on 16 vCPUs (AMD EPYC), summing to 7.5 min.", "BoltzTraP2, band interpolation and Boltzmann transport (24 atoms, 17 bands, 293 irreducible k-points): 7 s on 4 vCPUs (AMD EPYC).", "Together these used 2.0 vCPU-hours."]}}